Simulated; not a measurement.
{"formula": "SrY2Mg3", "space_group": "P4/mmm", "property": "Bader charges", "method": {"name": "r²SCAN, with Bader's analysis of the density", "program": "our DFT code", "known_error": "In our tests on over 100 crystals, our DFT code's and VASP's mean charges of an element differed by 0.01 e in the median, and by about 0.3 e at most, in perchlorates, where our DFT code's match a calculation with all the electrons."}, "notes": ["Sites are numbered by element in the order of the structure's list, and are given only where an element's atoms differ by 0.05 e or more.", "A Bader charge is not an oxidation state: in a salt it's usually smaller, and in an alloy it also counts how the atoms share the space.", "Our own script averages the atoms' charges, and gives any maximum of the density on a bond between two like atoms of a non-metal or metalloid to those atoms.", "Electrons between the atoms, as in an electride, count as an atom's unless the density has a maximum there."], "values": {"mean_charges_e": {"Sr": 1.13, "Y": 0.97, "Mg": -1.02}, "charges_of_unlike_sites_e": {"Mg1": -0.83, "Mg2": -1.12}, "mean_basin_volumes_Å3": {"Sr": 24.8, "Y": 24.8, "Mg": 36.2}}, "structure": {"cell": {"a": 3.918, "c": 11.916}, "sites": [["Sr", "1a", 0, 0, 0], ["Y", "2g", 0, 0, 0.3464], ["Mg", "1d", 0.5, 0.5, 0.5], ["Mg", "2h", 0.5, 0.5, 0.1953]], "relaxed_in": "r²SCAN", "starting_structure": "a calculated one from the Alexandria database"}, "ground_state": {"method": "r²SCAN", "program": "our DFT code", "energy_above_hull_meV_per_atom": 25, "magnetic_order": "none"}, "run_times": {"this_property": ["Our DFT code, r²SCAN single point with Bader charges (6 atoms, 486 k-points): 10 s on 4 vCPUs (AMD EPYC)."]}}